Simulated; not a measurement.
{"formula": "ThOs2B2", "space_group": "Fddd", "property": "surface energy and work function", "of": {"face": "(1 1 1)", "termination": "Th, with B at 0.32 Å beneath it as cut"}, "method": {"name": "r²SCAN on a slab", "program": "dft", "known_error": "In our r²SCAN tests, work functions were 0.2 eV too low on average and up to 0.7 (37 faces of 16 crystals), and five elements' mean surface energies within 21% of measurement; compounds' are untested."}, "notes": ["The surface stress is rough: in our test on one face of a metal, it went from 0.8 to 1.9 N/m with the mesh and the thickness.", "The cut breaks 18.7 Th–Os (3.03 to 3.58 Å), 12.5 Th–B (2.87 to 3.08 Å), 9.3 Th–Th (3.78 Å), 6.2 Os–B (2.09 Å) and 3.1 Os–Os (2.82 Å) bonds per nm², for the two new faces together.", "The slab is bare and stoichiometric. A learned potential (PET-OMat) chose its cut and starting positions, from which r²SCAN relaxed it. A reconstruction may have been missed, and no other thickness was tried.", "The values leave out spin–orbit coupling."], "structure": {"origin_choice": 2, "cell": {"a": 6.6, "b": 9.075, "c": 10.123}, "sites": [["Th", "8a", 0.125, 0.125, 0.125], ["Os", "16g", 0.125, 0.125, 0.4875], ["B", "16f", 0.125, 0.4418, 0.125]], "relaxed_in": "r²SCAN", "starting_structure": "a calculated one from the Materials Project", "slab": {"atoms": 30, "thickness_A": 14.2, "surface_cell": {"a": 5.61, "b": 6.04, "gamma": 108.7}}}, "values": {"surface_energy_J_per_m2": 1.99, "work_function_eV": 3.14, "tensile_surface_stress_averaged_over_directions_N_per_m": 2.5, "outer_atoms_move_out_from_slab_middle_A": {"Th": -0.13}}, "ground_state": {"method": "r²SCAN", "program": "dft", "energy_above_hull_meV_per_atom": 0, "magnetic_order": "none"}, "run_times": {"this_property": ["The learned potential PET-OMat, first guess at the structure, which DFT may not use (10 atoms): 10 s on 4 vCPUs (AMD EPYC).", "The learned potential PET-OMat, screening and relaxations of candidate slabs, 3 runs (at most 112 atoms): from 44 s (1 face) to 2.9 min (13 faces) on 16 vCPUs (Intel Xeon), summing to 4.8 min.", "r²SCAN relaxation in a fixed cell, 3 runs (30 atoms, cell with vacuum): from 39 s (42 k-points, 7 steps) to 45 s (49 k-points, 5 steps) on 16 vCPUs (AMD EPYC), summing to 2.1 min.", "r²SCAN single point, 6 runs: from 18 s (10 atoms, 1,215 k-points) to 57 s (30 atoms, 90 k-points, cell with vacuum) on 16 vCPUs (AMD EPYC), summing to 3.6 min.", "Together these used 2.8 vCPU-hours.", "These runs were for 3 cuts of its faces together."]}}